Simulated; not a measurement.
{"formula": "LaTe3", "space_group": "Cmcm", "property": "relaxed structure and formation energy", "method": {"name": "r²SCAN+rVV10", "program": "dft", "known_error": "On layered crystals in our tests, it missed measured formation enthalpies by 0.08 eV per atom and volumes by 1.9% on average. Its competing phases and elements may have used any of our builds. Put on one zero, their energies agreed within 0.13 meV per atom in nine of ten, but about one magnetic run in fifty ended in another state."}, "notes": ["A learned potential took the relaxation's first steps, and DFT finished it. No distortion of lower symmetry was looked for, except any that an order of spins or orbitals brings, so the crystal may be unstable against one.", "The values with spin–orbit coupling rest on a further run, with no atom moved. All the others leave it out.", "The hull is built from a list of measured and predicted phases of these elements, in the same method. Most of those were relaxed by a learned potential and then loosely by DFT, which in a few left the potential's cell as it was.", "The states at the Fermi level are averaged over about 0.1 eV.", "A label such as Te1 counts that element's sites, in the structure's order.", "The formation energy is relative to double hcp La and trigonal Te.", "Our list of phases has no other structure of this formula, so none was compared."], "structure": {"cell": {"a": 4.432, "b": 26.629, "c": 4.384}, "sites": [["La", "4c", 0, 0.1693, 0.25], ["Te", "4c", 0, 0.2956, 0.25], ["Te", "4c", 0, 0.5709, 0.25], ["Te", "4c", 0, 0.9295, 0.25]], "relaxed_in": "r²SCAN+rVV10", "before_relaxation": {"source": "a calculated one from the Materials Project", "space_group": "Cmcm", "cell": {"a": 4.428, "b": 27.172, "c": 4.431}, "sites": [["La", "4c", 0, 0.1705, 0.25], ["Te", "4c", 0, 0.295, 0.25], ["Te", "4c", 0, 0.5734, 0.25], ["Te", "4c", 0, 0.9265, 0.25]]}}, "values": {"formation_energy_eV_per_atom": -1.253, "energy_above_hull_meV_per_atom": 0, "cohesive_energy_eV_per_atom": 4.19, "band_gap_eV": 0.0, "states_at_fermi_level_per_eV_per_atom": 0.2, "unenhanced_sommerfeld_coefficient_mJ_per_K2_per_mol_of_atoms": 0.46, "density_g_per_cm3": 6.7, "volume_Å3_per_atom": 32.33, "magnetic_order": "none", "formation_energy_with_spin_orbit_eV_per_atom": -1.251, "band_gap_with_spin_orbit_eV": 0.0, "states_at_fermi_level_with_spin_orbit_per_eV_per_atom": 0.2, "dimensions_of_bonding": 2, "is_polar": false, "nearest_neighbours_Å": {"Te–Te": 3.12, "La–Te": 3.25}, "neighbours": {"La": "9 Te (4 at 3.25, 1 at 3.36 and 4 at 3.43 Å)", "Te1": "5 La (4 at 3.25 and 1 at 3.36 Å)", "Te2": "4 Te at 3.12 Å and 2 La at 3.43 Å", "Te3": "4 Te at 3.12 Å and 2 La at 3.43 Å"}, "lowest_mixture_of_other_formulas": [{"formula": "La2Te5", "space_group": "Cmcm", "share_of_atoms": 0.875, "formation_energy_eV_per_atom": -1.419, "structure_is_from": "the Materials Project"}, {"formula": "Te", "share_of_atoms": 0.125}], "energy_above_that_mixture_meV_per_atom": -12}, "measured": ["Measured: Sommerfeld coefficient 0.275 mJ/(K² mol of atoms) (give or take 0.1, with the Fermi surface partly gapped by charge-density waves, from 1.9 to 3.7 K, from the heat capacity, on a single crystal).", "Measured: band gap 0 eV (a metal, no gap).", "Measured: density 6.88 g/cm³ (orthorhombic (pseudotetragonal))."], "notes_on_the_results": {"notes": ["Through its 9 Te, La shares faces with 4 La, edges with 4 La, and corners with 4 La.", "The strongest bonds, judged by their lengths, form layers, and the shortest contact between those is Te–Te at 4.35 Å.", "The relaxed crystal is itself among the listed phases, one from the Materials Project, and the Materials Project or the COD lists a sample in its space group.", "No lower state came from starting with parallel spins."]}, "run_times": {"relaxation_and_ground_state": ["r²SCAN+rVV10 single point, 4 runs (8 atoms): from 11 s (120 k-points, light settings) to 17 s (120 k-points, spin-polarised, light settings) on 4 vCPUs (Intel Xeon), summing to 57 s.", "r²SCAN+rVV10 relaxation, 2 runs (8 atoms, 7 steps): 16 s (144 k-points) and 30 s (495 k-points) on 16 vCPUs.", "r²SCAN+rVV10 single point with band energies (8 atoms, 243 k-points, bands at 182 k-points): 12 s on 16 vCPUs (AMD EPYC).", "r²SCAN+rVV10 single point with density of states (8 atoms, 100 k-points, 800-point k-mesh for the density of states): 9 s on 16 vCPUs (AMD EPYC).", "r²SCAN+rVV10+SOC single point with density of states (8 atoms, 100 k-points, 800-point k-mesh for the density of states): 18 s on 16 vCPUs (AMD EPYC).", "Together these used 26 vCPU-minutes."]}}